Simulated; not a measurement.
{"formula": "Rh2S3", "space_group": "R-3c", "property": "band gap under pressure", "method": {"name": "r²SCAN, from cells of slightly less and more volume with the shape and atoms relaxed, at 0 K", "program": "dft", "known_error": "In our tests of r²SCAN on nine mostly stiff crystals without moments, the gap's dE/d ln V was on average 1.0 eV from the measured one and its dE/dP 7 meV per GPa, though a soft crystal's error per GPa can be many times that."}, "caution": "Some of these results are doubtful; see the notes after them.", "values": {"gap_slope_with_pressure_meV_per_GPa": -1.1, "gap_slope_with_log_volume_eV": 0.17, "least_direct_gap_slope_with_log_volume_eV": 0.35, "hydrostatic_bulk_modulus_GPa": 153}, "structure": {"cell": {"a": 5.98, "c": 15.823}, "sites": [["Rh", "12c", 0, 0, 0.1502], ["S", "18e", 0.3003, 0, 0.25]], "relaxed_in": "r²SCAN", "starting_structure": "a calculated one from the Materials Project"}, "ground_state": {"method": "r²SCAN", "program": "dft", "energy_above_hull_meV_per_atom": 0, "band_gap_eV": 0.67, "magnetic_order": "none"}, "notes_on_the_results": {"notes": ["With 2% less and more volume (steps of 0.02 in ln V), and the shape and atoms relaxed, the pressure changes by +3.21 and −2.91 GPa, which is a bulk modulus of 153 GPa. Each 1% of volume changes a by 0.28% and c by 0.44%.", "The r²SCAN gap changes by −3 meV when squeezed and by +4 meV when stretched, so dE/d ln V is 0.17 eV and dE/dP is −1.1 meV per GPa.", "The least direct gap changes by −7 meV when squeezed and by +7 meV when stretched, so its dE/d ln V is 0.35 eV and its dE/dP is −2.3 meV per GPa.", "A slope of under 1 eV in the volume is within the method's error, so even its sign is unsure.", "The remaining notes are on the crystal's structure and ground state.", "At its size, the gap in r²SCAN is typically 20 to 40% too narrow, by our tests, and can be under half the real one."]}, "run_times": {"this_property": ["r²SCAN relaxation in a fixed cell, 5 runs (10 atoms, 320 k-points): from 5 s (1 step) to 11 s (2 steps) on 16 vCPUs (AMD EPYC), summing to 42 s.", "r²SCAN single point with band energies, 3 runs (10 atoms, bands at 35 k-points): from 6 s (162 k-points) to 6 s (5×5×5 k-mesh) on 4 vCPUs (AMD EPYC), summing to 18 s.", "Together these used 12 vCPU-minutes."]}}